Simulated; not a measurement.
{"formula": "Mg2Pd5GeSi2", "space_group": "P4/mbm", "property": "electric field gradients and quadrupole couplings", "method": {"name": "r²SCAN", "program": "our DFT code", "known_error": "In our tests on 74 crystals, 83 quadrupole couplings of various elements lay typically 10% from the measured ones, and within 25% four times in five, though small ones can be far off."}, "notes": ["The gradients are for atoms at rest. Vzz is the tensor's principal value of largest size. A coupling is the size of eQVzz/h, for the isotope's tabulated quadrupole moment Q (Stone, IAEA, INDC(NDS)-0833, 2021). A site's number counts its element's sites in the structure's order."], "caution": "Some of these results are doubtful; see the notes after them.", "values": {"sites": {"Mg": {"Vzz_1e21_V_per_m2": 1.11, "asymmetry": 0.76, "Vzz_axis": "at right angles to c", "isotope": "25Mg", "quadrupole_coupling_size_MHz": 5.33, "highest_NQR_line_MHz": 1.47}, "Pd1": {"Vzz_1e21_V_per_m2": 2.28, "asymmetry": 0.24, "isotope": "105Pd", "quadrupole_coupling_size_MHz": 36.4, "highest_NQR_line_MHz": 10.8}, "Pd2": {"Vzz_1e21_V_per_m2": 4.4, "asymmetry": 0.7, "isotope": "105Pd", "quadrupole_coupling_size_MHz": 70.2, "highest_NQR_line_MHz": 19.5}, "Ge": {"Vzz_1e21_V_per_m2": 1.13, "asymmetry": 0.0, "isotope": "73Ge", "quadrupole_coupling_size_MHz": 5.36, "highest_NQR_line_MHz": 0.893}, "Si": {"Vzz_1e21_V_per_m2": -1.19, "asymmetry": 0.09}}}, "structure": {"cell": {"a": 9.632, "c": 3.38}, "sites": [["Mg", "4g", 0.1701, 0.6701, 0], ["Pd", "2c", 0, 0.5, 0.5], ["Pd", "8j", 0.0745, 0.2021, 0.5], ["Ge", "2a", 0, 0, 0], ["Si", "4g", 0.3708, 0.8708, 0]], "relaxed_in": "r²SCAN", "starting_structure": "a calculated one from the Alexandria database"}, "ground_state": {"method": "r²SCAN", "program": "our DFT code", "energy_above_hull_meV_per_atom": 98, "magnetic_order": "none"}, "notes_on_the_results": {"notes": ["The gradient at Pd1 and Pd2 is what is left of large parts that cancel. In our repeats of gradients over 0.3 × 10²¹ V/m² that passed our other checks, our DFT code's and VASP's sizes differed by over a quarter at 3 of 36 sites of Pd and 12 of 55 of Pt.", "At Pd1, Pd2, Ge and Si, a coarser mesh of k-points may change the gradient by up to a quarter, or by 0.04 × 10²¹ V/m² where it is small."]}, "run_times": {"this_property": ["Our DFT code, r²SCAN single point with electric field gradients, 2 runs (20 atoms): 19 s (288 k-points) and 28 s (600 k-points) on 16 vCPUs (Intel Xeon)."]}}